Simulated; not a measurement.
{"formula": "EuCu2Ge2", "space_group": "I4/mmm", "property": "plasma frequency and Fermi velocity", "method": {"name": "r²SCAN", "program": "The DFT code and BoltzTraP2 26.3.1", "known_error": "In our tests on 28 metals, its plasma frequencies missed the measured ones by 13% in the median and were mostly too high, most of all in the magnets Fe and FeSn, at 1.7 and 2.6 times the measured."}, "notes": ["BoltzTraP2 interpolated the bands from 2378 irreducible k-points. The sums over the Fermi surface are at 300 K, without spin–orbit coupling, averaged over magnetic domains. The plasma frequency is Drude's, unscreened. All electrons are taken to have one mean free path λ, which isn't calculated. Correlations that make electrons heavier are left out.", "These are the figures of the magnetic order that is given, and can change much with that order.", "The remaining notes are on the crystal's structure and ground state.", "r²SCAN puts Eu's filled 4f levels too high, which narrows the gap of a compound of divalent Eu or closes it, and its volume can be 5% too small. It also binds trivalent Eu too weakly, by about 0.6 eV for each Eu atom beyond its usual error, in our test against measurement.", "r²SCAN can choose the wrong magnetic order in a metal."], "values": {"plasma_frequency_eV": 4.39, "rms_fermi_velocity_1e5_m_per_s": 5.21, "resistivity_times_mean_free_path_1e-16_ohm_m2": 13.7, "lowest_plasma_frequency_eV": 4.04, "highest_plasma_frequency_eV": 5.02, "resistivity_times_mean_free_path_along_best_axis_1e-16_ohm_m2": 11.0, "resistivity_times_mean_free_path_along_worst_axis_1e-16_ohm_m2": 15.6}, "structure": {"cell": {"a": 4.171, "c": 10.149}, "sites": [["Eu", "2a", 0, 0, 0], ["Cu", "4d", 0, 0.5, 0.25], ["Ge", "4e", 0, 0, 0.3758]], "relaxed_in": "r²SCAN", "starting_structure": "a calculated one from the Materials Project"}, "ground_state": {"method": "r²SCAN", "program": "dft", "energy_above_hull_meV_per_atom": 0, "magnetic_order": "antiferromagnetic"}, "notes_on_the_results": {"notes": ["The plasma frequency is 4.04 eV in the ab plane and 5.02 along c, with a root mean square of 4.39. On their own k-mesh, these sums have 0.48 states per eV and atom at the Fermi level.", "The resistivity times λ is 15.6 × 10⁻¹⁶ Ω m² in the ab plane and 11.0 along c, with a harmonic mean of 13.7."]}, "run_times": {"this_property": ["r²SCAN single point with band energies, 12 runs (10 atoms, 576 k-points, spin-polarised): from 30 s (bands at 134 k-points) to 2.3 min (bands at 314 k-points) on 16 vCPUs (AMD EPYC), summing to 9.7 min.", "BoltzTraP2, band interpolation and Boltzmann transport, 4 runs (10 atoms, 24 bands): from 15 s (134 irreducible k-points) to 51 s (2,378 irreducible k-points) on 4 vCPUs (AMD EPYC), summing to 1.8 min.", "Together these used 2.7 vCPU-hours."]}}